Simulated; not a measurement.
{"formula": "Mg2Hg2RuO6", "space_group": "C2/m", "property": "magnetic ground state among collinear orders", "method": {"name": "r²SCAN", "program": "dft", "known_error": "On insulators without a U in our tests, it told rightly whether a magnet has a net moment or is an antiferromagnet in 124 of 135, missed measured ordered moments by 0.4 μB on average, and gave an order to 9 of 22 that really have none. Its competing phases and elements may have used any of our builds. Put on one zero, their energies agreed within 0.13 meV per atom in nine of ten, but about one magnetic run in fifty ended in another state."}, "notes": ["The moments are spins alone, and a site's is that within a sphere whose radius is about 0.4 of its atom's shortest bond. That holds only a third to three quarters of a 4d or 5d ion's spin.", "A label such as O1 counts that element's sites, in the structure's order.", "The values with spin–orbit coupling rest on a further run, with no atom moved and the spins started along c. All the others leave it out.", "The magnetic orders were compared without spin–orbit coupling, which is strong on Ru, and can change which is lowest."], "caution": "Some of these results are doubtful; see the notes after them.", "values": {"magnetic_order": "antiferromagnetic", "kind_of_order_is_decided_in_this_method": true, "net_moment_μB_per_formula_unit": 0.0, "site_moments_μB": {"Ru": [1.05, -1.05], "O1": [0.21, -0.21]}, "with_spin_orbit": {"sizes_of_spin_moments_μB": {"Ru": 1.04, "O": {"from": 0.0, "to": 0.21}}}, "without_it_on_the_same_k_points": {"sizes_of_spin_moments_μB": {"Ru": 1.05, "O": {"from": 0.0, "to": 0.21}}}, "list_of_orders": [{"order": "the ground state's order (spins opposed in all of the Ru–Ru pairs at 5.33 Å, half at 5.37 Å and none at 6.07 Å)", "energy_meV_per_magnetic_atom": -5.6}, {"order": "spins opposed in all of the Ru–Ru pairs at 5.33 Å, half at 5.37 Å and all at 6.07 Å", "energy_meV_per_magnetic_atom": -3.4}, {"order": "spins opposed in none of the Ru–Ru pairs at 5.33 Å, all at 5.37 Å and none at 6.07 Å", "energy_meV_per_magnetic_atom": -0.2}, {"order": "parallel spins", "energy_meV_per_magnetic_atom": 0}]}, "structure": {"cell": {"a": 5.327, "b": 9.326, "c": 6.071, "beta": 97.95}, "sites": [["Mg", "4g", 0, 0.341, 0], ["Hg", "4h", 0, 0.1634, 0.5], ["Ru", "2a", 0, 0, 0], ["O", "4i", 0.3328, 0, 0.1652], ["O", "8j", 0.1294, 0.1667, 0.8252]], "relaxed_in": "r²SCAN", "starting_structure": "a calculated one from the Alexandria database"}, "ground_state": {"method": "r²SCAN", "program": "dft", "energy_above_hull_meV_per_atom": 44}, "notes_on_the_results": {"notes": ["By their coarse meshes of k-points, the list's energies can be several meV off.", "Spins are opposed in all of the Ru–Ru pairs at 5.33 Å and in half at 5.37 Å. The spins form alternating (110) layers, 4.6 Å apart.", "This is the lowest state found from seven collinear starts. The list's distances and energies, per Ru, are from rougher runs with fewer k-points, on the structure relaxed from parallel spins. With the full k-points, and relaxed only where that promised a gain, this state lies 5.6 meV per Ru below parallel spins. Relaxing this order promised next to no gain, so its structure is the one to which the parallel start relaxed. The list leaves out further states, from +0.4 up.", "Without a U, the gap in r²SCAN of a compound with moments on an open d shell can be several times too narrow."]}}